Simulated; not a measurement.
{"formula": "C16H8F2N2O2", "space_group": "P2_1/c", "property": "effective masses", "method": {"name": "r²SCAN+rVV10 without spin–orbit coupling or phonons, as the bare bands' conductivity masses, averaged over each edge's carriers at 300 K", "program": "The DFT code and BoltzTraP2 26.3.1"}, "notes": ["A carrier's mass is the harmonic mean over directions.", "The distance to the next band is the least at one k-point, among the states within 0.1 eV of the edge.", "Values are capped at 50 mₑ. A heavier mass is only rough, and the interpolation's noise can make it far too light.", "Coordinates of k are in the reciprocal axes of the conventional cell."], "caution": "The crystal's structure or ground state is in some doubt; see the notes after the results.", "values": {"electron_mass_mₑ": 6.5, "electron_masses_by_direction_mₑ": {"along b": 2.6, "along a": 16, "normal to the ab plane": "over 50"}, "electron_density_of_states_mass_mₑ": 9.9, "effective_density_of_conduction_states_at_300_K_per_cm3": 7.8e+20, "conduction_bottom_at": "zone-boundary point k = (0, 0.5, 0.5)", "distance_to_the_next_conduction_band_eV": 0.0, "hole_mass_mₑ": 4.7, "hole_masses_by_direction_mₑ": {"along a": 2.6, "along b": 3.9, "normal to the ab plane": "over 50"}, "hole_density_of_states_mass_mₑ": 6.9, "effective_density_of_valence_states_at_300_K_per_cm3": 4.5e+20, "valence_top_at": "zone-boundary point k = (0.5, 0, 0)", "distance_to_the_next_valence_band_eV": 0.0}, "structure": {"cell": {"a": 7.912, "b": 6.022, "c": 12.109, "beta": 94.18}, "sites": [["C", "4e", 0.0493, 0.0927, 0.0076], ["C", "4e", 0.0996, 0.1975, 0.1158], ["C", "4e", 0.1979, 0.1089, 0.5883], ["C", "4e", 0.2026, 0.1051, 0.4723], ["C", "4e", 0.2767, 0.5561, 0.1542], ["C", "4e", 0.2851, 0.5633, 0.9191], ["C", "4e", 0.3581, 0.7204, 0.0995], ["C", "4e", 0.3638, 0.7275, 0.9848], ["H", "4e", 0.0817, 0.2037, 0.8433], ["H", "4e", 0.2733, 0.5562, 0.2434], ["H", "4e", 0.2883, 0.5654, 0.8299], ["H", "4e", 0.4306, 0.6383, 0.4474], ["O", "4e", 0.0616, 0.1278, 0.2067], ["N", "4e", 0.117, 0.2133, 0.9259], ["F", "4e", 0.4384, 0.6156, 0.66]], "relaxed_in": "r²SCAN+rVV10", "starting_structure": "a measured one from the Crystallography Open Database"}, "ground_state": {"method": "r²SCAN+rVV10", "program": "dft", "energy_above_hull_meV_per_atom": 291, "magnetic_order": "none"}, "notes_on_the_results": {"notes": ["Electrons, whose edge lies at the zone-boundary point k = (0, 0.5, 0.5): 2.58 mₑ along b, 15.7 along a and 93 normal to the ab plane, with a harmonic mean of 6.49. Their density-of-states mass, with all bands and valleys, is 9.90 mₑ. Two bands meet at the edge, to within 5 meV.", "Holes, whose edge lies at the zone-boundary point k = (0.5, 0, 0): 2.63 mₑ along a, 3.94 along b and 130 normal to the ab plane, with a harmonic mean of 4.67. Their density-of-states mass, with all bands and valleys, is 6.85 mₑ. At the edge's own wavevector, the next band lies 0.02 eV lower. Among the states within 0.1 eV of the edge, that vertical distance falls to zero.", "The remaining notes are on the crystal's structure and ground state.", "Its volume ends 6% smaller than in the measured structure from which it began. The calculation leaves out thermal and zero-point expansion.", "In our tests on crystals of molecules, so narrow a gap in r²SCAN+rVV10 was typically 25 to 40% narrower than HSE06's, which may itself be too narrow."], "on_the_method": {"known_error": "We have no test on crystals of molecules or on bands as narrow as its electrons' and holes', whose masses depend strongly on the functional, and whose real carriers often hop as small polarons."}}, "run_times": {"this_property": ["r²SCAN+rVV10 single point with band energies, 6 runs (60 atoms, 48 k-points): from 6 s (bands at 1 k-point) to 57 s (bands at 320 k-points) on 16 vCPUs, summing to 3.0 min.", "BoltzTraP2, band interpolation and Boltzmann transport (60 atoms, 4 bands, 485 irreducible k-points): 3 s on 4 vCPUs (AMD EPYC).", "Together these used 48 vCPU-minutes."]}}